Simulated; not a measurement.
{"formula": "TaPt9In2", "space_group": "P4/mmm", "property": "vacancy", "of": {"defect": "Pt vacancy", "site": ["Pt", "2e", 0, 0.5, 0.5], "charge": 0}, "method": {"name": "r²SCAN supercell, relaxed in a fixed cell", "program": "dft", "known_error": "In 25 pure metals the vacancy's energy was 0.3 eV from the measured one on average and up to 1.1 eV off; no alloy or metallic compound was checked, and of magnetic compounds only two oxides, whose O vacancies were 0.3 and 0.9 eV too high."}, "notes": ["It is in a supercell of 96 atoms that repeats every 11.3 Å.", "In the compound the chemical potential of Pt is at most its element's, and wherever it is lower, the vacancy costs less by as much.", "An element's sites are numbered in the order in which the structure lists them.", "The values leave out spin–orbit coupling."], "structure": {"cell": {"a": 4.004, "c": 11.969}, "sites": [["Ta", "1a", 0, 0, 0], ["Pt", "1c", 0.5, 0.5, 0], ["Pt", "2e", 0, 0.5, 0.5], ["Pt", "2h", 0.5, 0.5, 0.3295], ["Pt", "4i", 0, 0.5, 0.158], ["In", "2g", 0, 0, 0.335]], "relaxed_in": "r²SCAN", "starting_structure": "a calculated one from the Alexandria database"}, "values": {"formation_energy_with_its_atom_put_in_its_element_eV": 1.04, "the_same_with_no_atom_moved_eV": 1.34, "element_as": "fcc Pt (space group Fm-3m)", "change_of_net_moment_muB": 0.0}, "ground_state": {"method": "r²SCAN", "program": "dft", "energy_above_hull_meV_per_atom": 0, "magnetic_order": "none"}, "notes_on_the_results": {"notes": ["Of the sites that DFT relaxed, the cheapest is Pt2.", "Relaxing moves the nearest atoms: 4 In by 0.17 Å inwards; 8 Pt by under 0.01 Å on average.", "A learned potential (PET-OMat) gave DFT its first guesses, and found no other low minimum by pushing the atoms around this vacancy. Also relaxed: Pt3, 0.07 eV higher (its largest move is In's 0.13 Å); Pt4, 0.59 eV higher (its largest move is In's 0.14 Å); Pt1, 0.72 eV higher (its largest move is Pt's 0.09 Å). Part of that comparison is only on the relaxation's coarser k-points."]}, "run_times": {"this_property": ["The learned potential PET-OMat, relaxations of a supercell with a vacancy (95 atoms, 4 defect positions): 49 s on 16 vCPUs (AMD EPYC).", "r²SCAN relaxation in a fixed cell, 5 runs (3×3×3 k-mesh, 4 steps): from 62 s to 2.4 min (both of those: 95 atoms) on 16 vCPUs, summing to 8.2 min.", "r²SCAN single point, 15 runs: from 13 s (12 atoms, 1,000 k-points) to 4.8 min (95 atoms, 3×3×3 k-mesh, spin-polarised) on 16 vCPUs (AMD EPYC), summing to 31 min.", "r²SCAN single point (12 atoms, 216 k-points): 12 s on 4 vCPUs (AMD EPYC).", "Together these used 11 vCPU-hours.", "Its runs, timed or not, include those on the perfect crystal, but not any shared ones behind its element's energy."]}}